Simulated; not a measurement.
{"formula": "KLiRhF5", "space_group": "C2/c", "property": "phonon spectrum", "method": {"name": "harmonic phonons by finite displacements in r²SCAN", "program": "Our DFT code for the forces and phonopy 4.13 for the interpolation, with our own scripts for the force constants and sums", "known_error": "In our tests of r²SCAN, 11 of 136 crystals with a measured structure had an imaginary mode, and in 7 crystals whose lowest mode was at 20i to 73i cm⁻¹, VASP's lay within 9 cm⁻¹ of it."}, "notes": ["The force constants are from frozen waves at 6 distinct wavevectors, on a superlattice that is at least 11 Å across.", "The LO–TO splitting is from Born charges and ε∞ found by perturbation theory in our DFT code with r²SCAN.", "The optical frequencies at Γ are without the shift of the longitudinal modes.", "The zone's boundary is listed only where a wave doubles the cell.", "The dispersion's lines are in the reciprocal axes of the conventional cell, and run from Γ up to the wave that doubles the primitive cell. A point with * is interpolated, which is least sure for the lowest branches, and can make a real mode imaginary. At ζ = 0 the longitudinal modes have their shift for that direction. A mode with * that lies below the lowest calculated one may be the interpolation's own error.", "A negative frequency is an imaginary one.", "Wavevectors q are in the reciprocal axes of the conventional cell. After ≡ comes the shortest equivalent one.", "The remaining notes are on the crystal's structure and ground state.", "In our tests on compounds of Rh, Ir, Pd, Pt or Au with oxygen or a halogen, the gap in r²SCAN was typically 30 to 50% narrower than HSE06's, which may itself be too wide."], "caution": "Some of these results are doubtful; see the notes after them.", "values": {"has_imaginary_modes": true, "most_imaginary_frequency_cm-1": -49, "most_imaginary_at": "q = (1, 0, 0) ≡ (0, 1, 0)", "highest_frequency_cm-1": 622, "optical_frequencies_at_gamma_cm-1": [-49, 39, 46, 114, 116, 131, 133, 151, 154, 156, 169, 176, 180, 186, 191, 201, 204, 229, 229, 243, 258, 260, 268, 277, 286, 287, 316, 353, 355, 372, 421, 442, 444, 467, 469, 488, 498, 504, 511, 512, 531, 533, 539, 572, 597], "highest_longitudinal_frequency_at_gamma_cm-1": 622, "frequencies_at_zone_boundary_cm-1": {"q = (1, 0, 0) ≡ (0, 1, 0)": [-49, 31, 52, 55, 70, 112, 121, 124, 131, 132, 136, 149, 151, 156, 170, 174, 186, 196, 196, 220, 220, 237, 248, 248, 253, 259, 265, 283, 294, 312, 337, 354, 388, 432, 441, 444, 469, 476, 491, 501, 502, 507, 512, 533, 569, 572, 581, 596], "q = (1/2, 1/2, 0)": [-30, 23, 48, 57, 77, 95, 104, 110, 114, 124, 139, 150, 162, 170, 170, 173, 191, 200, 204, 210, 222, 232, 240, 250, 254, 265, 280, 285, 294, 309, 351, 365, 372, 420, 444, 445, 464, 478, 495, 504, 509, 510, 511, 534, 562, 571, 573, 597], "q = (1/2, 1/2, 1/2)": [-10, 44, 62, 66, 84, 94, 111, 121, 128, 138, 145, 146, 156, 162, 164, 175, 185, 188, 199, 207, 226, 229, 243, 247, 262, 263, 271, 276, 299, 303, 346, 380, 401, 410, 428, 437, 461, 477, 495, 496, 506, 509, 527, 528, 548, 551, 600, 608], "q = (1, 0, 1/2) ≡ (0, 1, 1/2)": [44, 44, 66, 66, 101, 101, 119, 119, 131, 131, 140, 140, 156, 156, 164, 164, 191, 191, 204, 204, 228, 228, 247, 247, 259, 259, 280, 280, 289, 289, 368, 368, 404, 404, 428, 428, 478, 478, 492, 492, 509, 509, 534, 534, 543, 543, 602, 602], "q = (0, 0, 1/2)": [46, 46, 58, 58, 66, 66, 107, 107, 139, 139, 141, 141, 161, 161, 166, 166, 187, 187, 207, 207, 219, 219, 258, 258, 268, 268, 277, 277, 302, 302, 368, 368, 406, 406, 431, 431, 472, 472, 497, 497, 506, 506, 527, 527, 533, 533, 607, 607]}, "dispersion_cm-1": {"(ζ, 0, 0)": {"ζ = 0": [-49, 0, 0, 0, 39, 50, 114, 116, 131, 133, 151, 154, 165, 169, 176, 180, 186, 191, 201, 204, 229, 231, 243, 260, 262, 268, 277, 287, 291, 316, 353, 372, 378, 421, 442, 444, 467, 469, 498, 503, 511, 511, 531, 533, 539, 572, 582, 597], "ζ = 1/2*": [-35, 30, 39, 56, 74, 93, 98, 111, 126, 131, 137, 145, 164, 168, 170, 174, 195, 196, 199, 210, 224, 234, 243, 251, 258, 261, 278, 285, 291, 307, 352, 359, 379, 430, 434, 442, 472, 476, 493, 496, 504, 507, 536, 545, 554, 559, 572, 597], "ζ = 1": [-49, 31, 52, 55, 70, 112, 121, 124, 131, 132, 136, 149, 151, 156, 170, 174, 186, 196, 196, 220, 220, 237, 248, 248, 253, 259, 265, 283, 294, 312, 337, 354, 388, 432, 441, 444, 469, 476, 491, 501, 502, 507, 512, 533, 569, 572, 581, 596]}, "(0, ζ, 0)": {"ζ = 0": [-49, 0, 0, 0, 39, 46, 114, 116, 131, 133, 151, 154, 156, 169, 180, 185, 189, 191, 201, 204, 229, 233, 243, 258, 260, 273, 277, 286, 288, 319, 353, 355, 372, 421, 444, 447, 469, 480, 488, 498, 504, 511, 520, 533, 539, 572, 597, 612], "ζ = 5/12*": [-53, 7, 33, 46, 58, 65, 117, 121, 133, 133, 147, 147, 155, 168, 170, 176, 186, 193, 206, 208, 226, 235, 245, 256, 265, 269, 277, 281, 286, 313, 340, 353, 387, 431, 440, 444, 469, 475, 487, 495, 505, 510, 518, 536, 549, 572, 597, 604], "ζ = 1/2*": [-53, 12, 37, 48, 61, 77, 118, 123, 132, 134, 145, 146, 155, 163, 170, 175, 186, 193, 206, 211, 224, 235, 245, 256, 263, 270, 273, 280, 288, 313, 338, 353, 388, 434, 439, 442, 468, 476, 488, 495, 504, 510, 517, 535, 553, 572, 597, 601], "ζ = 1": [-49, 31, 52, 55, 70, 112, 121, 124, 131, 132, 136, 149, 151, 156, 170, 174, 186, 196, 196, 220, 220, 237, 248, 248, 253, 259, 265, 283, 294, 312, 337, 354, 388, 432, 441, 444, 469, 476, 491, 501, 502, 507, 512, 533, 569, 572, 581, 596]}, "(0, 0, ζ)": {"ζ = 0": [-49, 0, 0, 0, 39, 67, 115, 116, 131, 133, 151, 154, 158, 169, 176, 180, 186, 191, 201, 204, 229, 229, 245, 260, 260, 268, 277, 287, 291, 316, 353, 366, 372, 421, 442, 444, 467, 480, 490, 498, 511, 511, 513, 531, 533, 539, 597, 620], "ζ = 1/4*": [15, 26, 33, 50, 53, 72, 94, 115, 133, 141, 145, 156, 156, 159, 176, 178, 185, 193, 195, 207, 224, 225, 252, 261, 261, 268, 280, 284, 293, 311, 366, 369, 371, 424, 435, 440, 467, 478, 491, 499, 508, 509, 518, 531, 533, 537, 600, 616], "ζ = 1/2": [46, 46, 58, 58, 66, 66, 107, 107, 139, 139, 141, 141, 161, 161, 166, 166, 187, 187, 207, 207, 219, 219, 258, 258, 268, 268, 277, 277, 302, 302, 368, 368, 406, 406, 431, 431, 472, 472, 497, 497, 506, 506, 527, 527, 533, 533, 607, 607]}}, "density_of_states": {"bin_width_cm-1": 40, "percent_of_modes": [2, 7, 6, 12, 10, 8, 11, 6, 2, 4, 5, 6, 9, 7, 3, 2], "percent_imaginary": 1.3}, "mean_frequency_cm-1": null, "zero_point_energy_meV_per_atom": null, "vibrational_entropy_J_per_K_mol_atoms": null, "isochoric_heat_capacity_J_per_K_mol_atoms": null}, "structure": {"cell": {"a": 6.834, "b": 9.589, "c": 7.373, "beta": 112.22}, "sites": [["K", "4e", 0, 0.3444, 0.25], ["Li", "4e", 0, 0.6923, 0.25], ["Rh", "4a", 0, 0, 0], ["F", "4e", 0, 0.0752, 0.25], ["F", "8f", 0.094, 0.1905, 0.6006], ["F", "8f", 0.205, 0.431, 0.923]], "relaxed_in": "r²SCAN", "starting_structure": "a calculated one from the Alexandria database"}, "ground_state": {"method": "r²SCAN", "program": "our DFT code", "energy_above_hull_meV_per_atom": 22, "magnetic_order": "none"}, "notes_on_the_results": {"notes": ["There are imaginary modes at 4 of the 6 wavevectors that were calculated. The lowest calculated mode is 49i cm⁻¹ at the zone-boundary point q = (1, 0, 0) ≡ (0, 1, 0). It has 70% of its kinetic energy on F and 29% on K. F moves furthest. So the crystal would distort at 0 K, unless zero-point motion prevents it. Heat can make such a structure stable, which harmonic phonons can't show.", "The sums over the modes don't count as values, since they need every mode to be real. With every imaginary mode, which is 1.3% of all, taken as a real one of the same size, the sums over the zone give a mean frequency of 290 cm⁻¹, a zero-point energy of 53.9 meV per atom, and at 298 K an entropy of 24.7 and a heat capacity of 20.6 J/(K·mol of atoms). The lowest gap in the spectrum runs from 319 to 336 cm⁻¹."]}, "run_times": {"this_property": ["Our DFT code, r²SCAN single point (16 atoms, 128 k-points): 59 s on 4 vCPUs (Intel Xeon).", "Our DFT code, r²SCAN single point, 121 runs: from 6 s (16 atoms, 128 k-points) to 69 s (32 atoms, 64 k-points) on 16 vCPUs, summing to 59 min.", "Our DFT code, r²SCAN DFPT permittivity and Born charges with their ground state (16 atoms, 84 k-points, further k-points of its own for the field's response): 57 s on 16 vCPUs (Intel Xeon).", "phonopy, phonon spectrum and thermal properties from given force constants (16 atoms): 6 s on 4 vCPUs (AMD EPYC).", "phonopy, phonon density of states from given force constants (16 atoms): 3 s on 4 vCPUs (AMD EPYC).", "phonopy, phonon dispersion from given force constants (16 atoms): 2 s on 4 vCPUs (AMD EPYC).", "Together these used 16 vCPU-hours."]}}